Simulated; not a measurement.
{"formula": "Ti4ZnGeN2", "space_group": "P-6m2", "property": "plasma frequency and Fermi velocity", "method": {"name": "r²SCAN", "program": "The DFT code and BoltzTraP2 26.3.1", "known_error": "In our tests on 28 metals, its plasma frequencies missed the measured ones by 13% in the median and were mostly too high, most of all in the magnets Fe and FeSn, at 1.7 and 2.6 times the measured."}, "notes": ["BoltzTraP2 interpolated the bands from 2648 irreducible k-points. The sums over the Fermi surface are at 300 K, without spin–orbit coupling. The plasma frequency is Drude's, unscreened. All electrons are taken to have one mean free path λ, which isn't calculated. Correlations that make electrons heavier are left out."], "structure": {"cell": {"a": 3.017, "c": 13.064}, "sites": [["Ti", "2g", 0, 0, 0.3418], ["Ti", "2h", "1/3", "2/3", 0.1678], ["Zn", "1a", 0, 0, 0], ["Ge", "1d", "1/3", "2/3", 0.5], ["N", "2i", "2/3", "1/3", 0.2523]], "relaxed_in": "r²SCAN", "starting_structure": "a calculated one from the Open Quantum Materials Database"}, "values": {"plasma_frequency_eV": 3.51, "rms_fermi_velocity_1e5_m_per_s": 3.52, "resistivity_times_mean_free_path_1e-16_ohm_m2": 15.0, "lowest_plasma_frequency_eV": 1.74, "highest_plasma_frequency_eV": 4.12, "resistivity_times_mean_free_path_along_best_axis_1e-16_ohm_m2": 11.2, "resistivity_times_mean_free_path_along_worst_axis_1e-16_ohm_m2": 45.5}, "ground_state": {"method": "r²SCAN", "program": "dft", "energy_above_hull_meV_per_atom": 65, "magnetic_order": "none"}, "notes_on_the_results": {"notes": ["The plasma frequency is 4.12 eV in the ab plane and 1.74 along c, with a root mean square of 3.51. On their own k-mesh, these sums have 0.49 states per eV and atom at the Fermi level.", "The resistivity times λ is 11.2 × 10⁻¹⁶ Ω m² in the ab plane and 45.5 along c, with a harmonic mean of 15.0."]}, "run_times": {"this_property": ["r²SCAN single point with band energies, 2 runs (8 atoms, 507 k-points): 15 s (bands at 81 k-points) and 20 s (bands at 156 k-points) on 4 vCPUs (AMD EPYC).", "r²SCAN single point with band energies, 8 runs (8 atoms, 507 k-points): from 11 s (bands at 364 k-points) to 24 s (bands at 1,324 k-points) on 16 vCPUs (AMD EPYC), summing to 2.3 min.", "BoltzTraP2, band interpolation and Boltzmann transport, 5 runs (8 atoms, 7 bands): from 5 s (81 irreducible k-points) to 54 s (2,648 irreducible k-points) on 4 vCPUs (Intel Xeon), summing to 82 s.", "Together these used 45 vCPU-minutes."]}}